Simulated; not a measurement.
{"formula": "CsTl2Zn2Cl7", "space_group": "R32", "property": "orbital make-up of the electronic states", "method": {"name": "r²SCAN+rVV10, with Löwdin's projections of the states", "program": "our DFT code", "known_error": "In our tests on 61 crystals, our DFT code and VASP agreed within 0.05 eV on a centre and 1 point on a share nine times in ten, but another choice of orbitals often changes a share by 10 to 60% of itself, and typically moves a centre by 0.1 eV, or by 0.3 for an early metal's d and 0.7 for a metal's p."}, "notes": ["Our DFT code projects the states on free atoms' orbitals, made orthogonal by Löwdin's method, and our own script averages over energy, so counts and shares are approximate.", "A shell's centre is the mean energy of the middle 80% of its filled states, over all its element's atoms, and its marks are the means around their 10% and 90% points. Its count includes its share of the bonds, so a formally empty shell has one too.", "In our tests against measurement (in arXiv:1505.05245 and arXiv:2007.11150), r²SCAN put the d states of Zn and Cd 1.6 to 3.2 eV too high.", "Energies are from the valence-band top, and states are counted down to −17 eV. A shell may have gaps between its marks, so its centre is a mean and needn't be a level. Weight in a distant band can pull a mark far out, and the centre too.", "The shares of the highest filled and the lowest empty state are means over any states that are degenerate with them. Those within 0.3 eV can differ, since a flatter band nearby can outweigh that state.", "The rest of the states lies in shells that aren't named, such as most elements' outer s, or in no orbital, as between the atoms. Most metals' empty p shells aren't projected on, so their neighbours' counts and shares take in part of that weight.", "The empty d shell of Cs isn't projected on, so the other atoms' shares take in part of that weight.", "These states are calculated without spin–orbit coupling, which would split Cs 5p and Tl 6p.", "The remaining notes are on the crystal's structure and ground state.", "Without spin–orbit coupling, the gap in r²SCAN+rVV10 of a halide of Tl or Pb is typically about 10% too narrow.", "With spin–orbit coupling a gap in r²SCAN+rVV10 is usually too narrow, so it needn't be nearer the real one than the gap without."], "values": {"filled_shells": {"Cs 5p": {"electrons_per_atom": 6.0, "centre_eV": -5.99, "lower_mark_eV": -6.0, "upper_mark_eV": -5.6}, "Tl 6s": {"electrons_per_atom": 1.9, "centre_eV": -2.76, "lower_mark_eV": -4.3, "upper_mark_eV": -0.1}, "Tl 6p": {"electrons_per_atom": 0.8, "centre_eV": null, "lower_mark_eV": null, "upper_mark_eV": -0.3}, "Zn 3d": {"electrons_per_atom": 10.0, "centre_eV": -4.89, "lower_mark_eV": -5.2, "upper_mark_eV": -3.5}, "Cl 3p": {"electrons_per_atom": 5.6, "centre_eV": -1.26, "lower_mark_eV": -3.7, "upper_mark_eV": -0.3}}, "shares_within_0.3_eV_of_the_valence_band_top_percent": {"Cl 3p": 77, "Tl 6s": 15, "Zn 3d": 3, "Tl 6p": 3, "the rest": 1}, "shares_within_0.3_eV_of_the_conduction_band_bottom_percent": {"Tl 6p": 82, "Cl 3p": 9, "the rest": 9}, "shares_of_the_highest_filled_state_percent": {"Cl 3p": 62, "Tl 6s": 30, "Tl 6p": 3, "Zn 3d": 2, "the rest": 2}, "shares_of_the_lowest_empty_state_percent": {"Tl 6p": 83, "Cl 3p": 8, "the rest": 10}}, "structure": {"cell": {"a": 6.581, "c": 32.316}, "sites": [["Cs", "3a", 0, 0, 0], ["Tl", "6c", 0, 0, 0.1907], ["Zn", "6c", 0, 0, 0.4269], ["Cl", "3b", 0, 0, 0.5], ["Cl", "18f", -0.005, 0.3436, 0.079]], "relaxed_in": "r²SCAN+rVV10", "starting_structure": "a calculated one from the Alexandria database"}, "ground_state": {"method": "r²SCAN+rVV10", "program": "our DFT code", "energy_above_hull_meV_per_atom": 83, "magnetic_order": "none"}, "notes_on_the_results": {"notes": ["Part of Tl 6p lies far down, among the s bands, which pull its lower mark down to −13.8 eV, and can pull its centre too, which comes out at −3.68 eV, so neither is given as a value.", "The highest energy at which Cs 5p holds most of the states is −5.93 eV, and the next band begins 0.60 eV above that."]}, "run_times": {"this_property": ["Our DFT code, r²SCAN+rVV10 single point with density of states (12 atoms, 5×5×5 k-mesh, 10×10×10 k-mesh for the density of states): 63 s on 16 vCPUs (Intel Xeon)."]}}